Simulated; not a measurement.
{"formula": "GaTaO4", "space_group": "P2/c", "property": "a calculation that gave no result", "of": {"calculation": "a core-hole calculation", "settings": {"element": "Ta"}}, "method": {"name": "a core-hole calculation, for the crystal as relaxed in r²SCAN", "program": "VASP 6.6.1"}, "notes": ["The remaining notes are on the crystal's structure and ground state.", "In a wide-gap oxide of Ti, V, Nb, Ta, Mo or W, the gap in r²SCAN is typically 0 to 15% below the measured edge of absorption, by our tests."], "structure": {"cell": {"a": 4.595, "b": 5.574, "c": 4.966, "beta": 90.53}, "sites": [["Ga", "2e", 0, 0.1617, 0.25], ["Ta", "2f", 0.5, 0.6797, 0.25], ["O", "4g", 0.229, 0.1139, 0.9207], ["O", "4g", 0.2718, 0.386, 0.4194]], "relaxed_in": "r²SCAN", "starting_structure": "a calculated one from the Materials Cloud three-dimensional crystals database, as copied in the data set Massive Atomic Diversity"}, "ground_state": {"method": "r²SCAN", "program": "our DFT code", "energy_above_hull_meV_per_atom": 0, "magnetic_order": "none"}, "notes_on_the_results": {"notes": ["The electrons did not reach self-consistency."]}, "run_times": {"this_calculation": ["VASP, r²SCAN ground state with its core levels (12 atoms, 300 k-points): 1.9 min on 16 vCPUs (Intel Xeon).", "VASP, r²SCAN ΔSCF core-level binding energy from a ground state and a core-hole run, with its SCF unconverged (48 atoms, 2×2×2 k-mesh): 29 min on 16 vCPUs (AMD EPYC).", "Together these used 8.1 vCPU-hours."]}}